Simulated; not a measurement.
{"formula": "Na2Ge3P3", "space_group": "C2/m", "property": "point defect", "of": {"defect": "interstitial H"}, "method": {"name": "HSE06 supercell at one k-point, with the atoms held where r²SCAN left them after a search in PBEsol, and corrected for its size", "program": "VASP 6.6.1, with our DFT code for the band gap and the permittivities, our DFT code for the step to the valence-band top, and pydefect 0.10.1 for the correction", "known_error": "Hydrogen's levels were 0.09 eV from measured ones on average in eight semiconductors. Any check of this hybrid's levels against measurement, here or in the notes, used r²SCAN's step from the supercell's highest filled level to the valence-band top. None was repeated with the hybrid's own step, which is used here. That step is calculated in our DFT code, and is taken to be the same in VASP."}, "notes": ["Charges from +1 to −1 were calculated, in a supercell of 48 atoms whose images lie 10.3 Å apart. There, at one mean-value k-point, away from Γ, VASP relaxed 13 defect structures with PBEsol, and then, with r²SCAN, the best at each charge that the defect held. A relaxation stops, often at its first step in the second functional, once it is predicted to gain under 4 meV more in the first or 8 meV in the second, and that gain is counted. One that runs out of steps may have up to 50 meV left. The size correction (after Kumagai and Oba) uses a static permittivity of 11.3 to 13.0 by axis.", "Only its likeliest places were calculated, so a lower one may have been missed. Only the nearest neighbours are listed, so longer bonds may be left out.", "The remaining notes are on the crystal's structure and ground state.", "The gap in r²SCAN is typically 20 to 30% too narrow, by our tests."], "structure": {"cell": {"a": 17.614, "b": 3.615, "c": 11.374, "beta": 93.06}, "sites": [["Na", "4i", 0.1531, 0, 0.0345], ["Na", "4i", 0.1674, 0, 0.3608], ["Ge", "4i", 0.01, 0, 0.207], ["Ge", "4i", 0.0433, 0, 0.5885], ["Ge", "4i", 0.3273, 0, 0.2376], ["P", "4i", 0.2522, 0, 0.804], ["P", "4i", 0.373, 0, 0.4373], ["P", "4i", 0.4356, 0, 0.1288]], "relaxed_in": "r²SCAN", "starting_structure": "a calculated one from the Open Quantum Materials Database"}, "values": {"host_band_gap_eV": 1.73, "stable_charges": [1, -1], "transition_levels": [{"charges": "+1/-1", "above_valence_band_eV": 1.4, "below_conduction_band_eV": 0.33}]}, "ground_state": {"method": "r²SCAN", "program": "our DFT code", "energy_above_hull_meV_per_atom": 0, "magnetic_order": "none"}, "notes_on_the_results": {"notes": ["VASP then ran HSE06 on three of the defect's structures and on the perfect cell, with the atoms held. Those are the states that were stable in r²SCAN or might become so, and the hybrid hasn't tested any other charge. The valence-band top is the perfect cell's highest level, moved by HSE06's own step from its k-point to the true top, and the gap of 1.7 eV is HSE06's by our DFT code. The step from the perfect cell's highest filled level to the valence-band top is 0.50 eV, by two HSE06 runs in our DFT code on r²SCAN's structures: the perfect supercell at its one k-point, and the crystal's own cell on a k-mesh. Having only one k-point shifts that level, usually downwards through the exact exchange, and counting the step from it cancels that error.", "As the Fermi level rises through the gap, the defect's charge goes from +1 to −1. (+1/−1) lies 1.40 eV above the valence-band top and 0.33 eV below the conduction-band bottom. It takes more than one electron at once (negative U), and there the charge 0 lies 0.28 eV higher by a hydrogen-like estimate.", "Counting from the valence-band top, the study from r²SCAN's energies, in the same gap, has (+1/−1) at 1.35 eV.", "At a charge of +1, it has 1 Ge at 1.58 Å. At a charge of −1, it has 2 Na at 2.44 Å, 4 Ge at 2.51 to 2.69 Å and 1 P at 2.57 Å."]}, "run_times": {"this_property": ["Our DFT code, r²SCAN single point (16 atoms, 48 k-points): 19 s on 4 vCPUs (Intel Xeon).", "Our DFT code, HSE06 single point with band energies (16 atoms, 60 k-points, bands at 6 k-points): 2.5 min on 32 vCPUs (Intel Xeon).", "Our DFT code, r²SCAN single point with band energies (16 atoms, 60 k-points, bands at 4 k-points): 24 s on 4 vCPUs (Intel Xeon).", "Our DFT code, r²SCAN DFPT Γ-point phonons, permittivity and Born charges with their ground state (16 atoms, 60 k-points, further k-points of its own for the field's response): 80 s on 16 vCPUs (AMD EPYC).", "pydefect, finite-size charge corrections, 15 runs: 2 s each on 4 vCPUs (AMD EPYC), summing to 30 s.", "Our DFT code, HSE06 single point of the perfect supercell for the step to the valence-band top (48 atoms, 1 k-point): 11 s on 16 vCPUs (Intel Xeon).", "Our DFT code, HSE06 single point with band edges for the step to the valence-band top (16 atoms, 63 k-points): 34 s on 16 vCPUs (Intel Xeon).", "Its runs, timed or not, include those on the perfect crystal, and the semilocal search for the defect's structures."]}}